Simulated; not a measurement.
{"series": "Ions by the loss of cod from Mo(cod)(CO)ₙ, in the gas", "what_changes": "the number of CO ligands, n", "about": "These values are gathered from the members' own records, and the series may have further members that aren't given here. A pair of members is compared in the methods that have both. The methods disagree on it if two put it in opposite orders, each by more than any stated margin, and it's otherwise too close to tell if one is within that margin. Signs are counted likewise. A percentage is null where the mean size is within the margin. Agreement between methods doesn't show that they're right.", "quantities": [{"quantity": "the threshold at 0 K of dissociative ionisation, in eV", "methods_and_checks": ["A threshold is the least energy that an electron has to bring for the parts at rest, with no barrier or resonance calculated, and a negative one means that the step gives out energy. Single points in PySCF, in a triple-zeta basis with diffuse functions (quadruple zeta for CCSD(T)), on ωB97X-D3(BJ) structures, with a shared spin–orbit shift and, unless the value is vertical, zero-point energy. A member may never have been made. Each ion has the lowest form that any start reached. Other isomers weren't searched for, and may lie lower. The check that follows covers only the members that are marked as within it. On 16 measured thresholds of dissociative ionisation (of halomethanes, three hydrides and three carbonyls), ωB97M-V is off by a mean of 0.25 eV (2.1%), which passes the limit of 3% that was set beforehand, as do its trends."], "members": [{"member": "e⁻ + Mo(cod) → Mo⁺ + cod + 2 e⁻", "note": "ωB97M-V lies 0.48 eV outside the other functionals' range for this value, so the main value is unsure. In smaller compounds of transition metals where it did so, CCSD(T) usually lay towards the others.", "ωB97M-V": 8.48, "PBE0-D3(BJ)": 8.96, "r²SCAN-D4": 9.26, "B2GP-PLYP-D3(BJ)": 9.0}, {"member": "e⁻ + Mo(cod)(CO) → Mo(CO)⁺ + cod + 2 e⁻", "note": "ωB97M-V lies 0.46 eV outside the other functionals' range for this value, so the main value is unsure. In smaller compounds of transition metals where it did so, CCSD(T) usually lay towards the others.", "ωB97M-V": 8.8, "PBE0-D3(BJ)": 9.26, "r²SCAN-D4": 9.46, "B2GP-PLYP-D3(BJ)": 9.62}, {"member": "e⁻ + Mo(cod)(CO)2 → Mo(CO)2⁺ + cod + 2 e⁻", "note": "ωB97M-V lies 0.59 eV outside the other functionals' range for this value, so the main value is unsure. In smaller compounds of transition metals where it did so, CCSD(T) usually lay towards the others.", "ωB97M-V": 9.48, "PBE0-D3(BJ)": 10.07, "r²SCAN-D4": 10.29, "B2GP-PLYP-D3(BJ)": 10.43}, {"member": "e⁻ + Mo(cod)(CO)3 → Mo(CO)3⁺ + cod + 2 e⁻", "note": "ωB97M-V lies 0.41 eV outside the other functionals' range for this value, so the main value is unsure. In smaller compounds of transition metals where it did so, CCSD(T) usually lay towards the others.", "ωB97M-V": 10.02, "PBE0-D3(BJ)": 10.43, "r²SCAN-D4": 10.6, "B2GP-PLYP-D3(BJ)": 10.82}], "agreement": {"margin": 0.05, "all methods": {"on_each_member's_sign": {"agree": 4, "disagree": 0}, "on_each_pair's_order": {"agree": 6, "disagree": 0}}, "PBE0-D3(BJ) against ωB97M-V": {"on_each_member's_sign": {"agree": 4, "disagree": 0}, "on_each_pair's_order": {"agree": 6, "disagree": 0}, "mean_difference": 0.485, "mean_absolute_difference_as_percent_of_the_mean_size": 5.3, "mean_absolute_difference_in_changes_between_members_as_percent_of_their_mean_size": 10.6}, "r²SCAN-D4 against ωB97M-V": {"on_each_member's_sign": {"agree": 4, "disagree": 0}, "on_each_pair's_order": {"agree": 6, "disagree": 0}, "mean_difference": 0.707, "mean_absolute_difference_as_percent_of_the_mean_size": 7.7, "mean_absolute_difference_in_changes_between_members_as_percent_of_their_mean_size": 15.3}, "B2GP-PLYP-D3(BJ) against ωB97M-V": {"on_each_member's_sign": {"agree": 4, "disagree": 0}, "on_each_pair's_order": {"agree": 6, "disagree": 0}, "mean_difference": 0.772, "mean_absolute_difference_as_percent_of_the_mean_size": 8.4, "mean_absolute_difference_in_changes_between_members_as_percent_of_their_mean_size": 24.7}}}, {"quantity": "the threshold at 0 K of dissociative attachment, with the electron on what remains, in eV", "methods_and_checks": ["A threshold is the least energy that an electron has to bring for the parts at rest, with no barrier or resonance calculated, and a negative one means that the step gives out energy. Single points in PySCF, in a triple-zeta basis with diffuse functions (quadruple zeta for CCSD(T)), on ωB97X-D3(BJ) structures, with a shared spin–orbit shift and, unless the value is vertical, zero-point energy. A member may never have been made. Each ion has the lowest form that any start reached. Other isomers weren't searched for, and may lie lower. Thresholds of attachment aren't checked against measurements."], "members": [{"member": "e⁻ + Mo(cod) → Mo⁻ + cod", "note": "ωB97M-V lies 0.47 eV outside the other functionals' range for this value, so the main value is unsure. In smaller compounds of transition metals where it did so, CCSD(T) usually lay towards the others.", "ωB97M-V": 0.94, "PBE0-D3(BJ)": 1.42, "r²SCAN-D4": 1.46, "B2GP-PLYP-D3(BJ)": 1.46}, {"member": "e⁻ + Mo(cod)(CO) → Mo(CO)⁻ + cod", "note": "The methods disagree on the spin of Mo(CO)⁻: the doublet is lower in B2GP-PLYP-D3(BJ), by up to 0.11 eV. The relaxed Mo(CO)⁻ is taken as the quartet in every method. In ωB97M-V, Mo(CO)⁻ is a mixture of spins (⟨S²⟩ is 4.20, against 3.75 for a pure quartet), and no energy is corrected for that.", "ωB97M-V": 1.8, "PBE0-D3(BJ)": 2.05, "r²SCAN-D4": 2.07, "B2GP-PLYP-D3(BJ)": 2.62}, {"member": "e⁻ + Mo(cod)(CO)2 → Mo(CO)2⁻ + cod", "ωB97M-V": 1.76, "PBE0-D3(BJ)": 1.72, "r²SCAN-D4": 1.58, "B2GP-PLYP-D3(BJ)": 1.95}, {"member": "e⁻ + Mo(cod)(CO)3 → Mo(CO)3⁻ + cod", "ωB97M-V": 1.23, "PBE0-D3(BJ)": 1.08, "r²SCAN-D4": 1.04, "B2GP-PLYP-D3(BJ)": 1.24}], "agreement": {"margin": 0.05, "all methods": {"on_each_member's_sign": {"agree": 4, "disagree": 0}, "on_each_pair's_order": {"agree": 4, "disagree": 1, "too_close_to_tell": 1}}, "PBE0-D3(BJ) against ωB97M-V": {"on_each_member's_sign": {"agree": 4, "disagree": 0}, "on_each_pair's_order": {"agree": 4, "disagree": 1, "too_close_to_tell": 1}, "mean_difference": 0.135, "mean_absolute_difference_as_percent_of_the_mean_size": 16.1, "mean_absolute_difference_in_changes_between_members_as_percent_of_their_mean_size": 70.1}, "r²SCAN-D4 against ωB97M-V": {"on_each_member's_sign": {"agree": 4, "disagree": 0}, "on_each_pair's_order": {"agree": 4, "disagree": 1, "too_close_to_tell": 1}, "mean_difference": 0.105, "mean_absolute_difference_as_percent_of_the_mean_size": 20.2, "mean_absolute_difference_in_changes_between_members_as_percent_of_their_mean_size": 83.0}, "B2GP-PLYP-D3(BJ) against ωB97M-V": {"on_each_member's_sign": {"agree": 4, "disagree": 0}, "on_each_pair's_order": {"agree": 4, "disagree": 1, "too_close_to_tell": 1}, "mean_difference": 0.385, "mean_absolute_difference_as_percent_of_the_mean_size": 26.9, "mean_absolute_difference_in_changes_between_members_as_percent_of_their_mean_size": 88.7}}}]}